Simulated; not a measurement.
{"property": "capture of carriers at a defect's level", "host": "β-Si₃N₄", "formula": "Si3N4", "space_group": "P6_3/m", "defect": "a vacancy of N next to an interstitial H", "symbol": "v_N–H_i", "level": "(+1/0)", "lies_on": "site 1 of N's 2 kinds (3 Si at a mean 1.73 Å in the crystal)", "method": "Every value is calculated by DFT, and not measured, in our plane-wave PAW DFT code. Each is under its method's name: the screened hybrid HSE06; DD-r²SCAN, which is r²SCAN with a share of 1/ε∞ = 0.248 of unscreened exact exchange; the middle-range hybrid HISS; or plain r²SCAN, whose gap is too narrow. The cell has 168 sites, on r²SCAN's lattice, with one mean-value k-point and smooth cutoffs centred on 480 eV (HSE06 and HISS) and 510 eV (DD-r²SCAN and r²SCAN). Each charge's start came from a search of many sites, shapes and spins in r²SCAN and HSE06, on an earlier build. HSE06 relaxed those starts. To find two states that a downhill path joins, one charge's structure is then given the other charge and relaxed. Each method relaxed both states at those spins, and followed each along the line through the minima, with closed shells kept unpolarised. Lower electronic states were searched for at both minima's structures, and not at the other points. The points take a looser SCF tolerance than the default, which moved a test's energy by under 0.2 meV. Where the carrier leaves its orbital on the defect, the difference of the two curves is extended as a straight line. Levels have Kumagai and Oba's correction (Phys. Rev. B 89, 195205), and count from that method's own band edges. The ions beyond the cell are added, as a second vibration that a point charge displaces, to the relaxation energies, Huang–Rhys factors, light, barriers and cross-sections. Cross-sections follow Alkauskas, Yan and Van de Walle (Phys. Rev. B 90, 075202), on each method's anharmonic curves. All take HSE06's electron–phonon coupling with the bands within 26 meV of the edge, uncorrected for the cell's charge, and a point charge's Sommerfeld factor at HSE06's harmonic mean mass. That analysis is by our own code. There is no spin–orbit coupling, dispersion term, vibrational entropy or narrowing of the gap by vibrations.", "lab_check": {"result": "This kind missed most of the marks that were set before it was compared with measurements. Only its levels passed. The figures are HSE06's, mostly for Si, Ge and GaN, and no gate oxide or silicon nitride was checked.", "levels": "Passed in HSE06 and DD-r²SCAN, and missed in the other two. 55 of 57 were found, and missed by 0.13 eV on average (10% of the gap), and by up to 0.67. DD-r²SCAN's missed by 0.13, HISS's by 0.18 and r²SCAN's by 0.28. Differences within a host missed by 0.14 eV, which is 90% of their mean size, though those over 0.2 eV had the right sign in 93% of pairs. The only three in oxides (Ga₂O₃ and ZnO) were all about 0.4 eV too shallow (34 to 71% of their depth). HSE06's gaps of GaN and AlN are 8% too narrow, and the other hybrids' 5 to 16% too wide. Oxides' gaps may be further off.", "relaxation_energies": "Missed. 20 were too large by 0.17 eV on average (53% of the measured mean), as an offset and not a factor, and the other hybrids' were larger still. In GaN about 0.07 eV of that comes from how the measured ones are defined. Changes within a host were good to 28%, and those over 0.1 eV had the right sign in 96% of pairs. Ten phonon energies were 37% too low, largely as they leave out the ions beyond the cell.", "light": "Missed. All 16 energies were too low, by 0.45 eV on average (17%; DD-r²SCAN's missed by 12% and HISS's by 11%) and by up to 1.3 in ZnO, though changes over 0.2 eV within a host all had the right sign. Ten widths in GaN were within 11% on average, but their order was unreliable.", "cross_sections": "Missed badly. 30 of 44 got a value. The 16 that release under three times their relaxation energy were off by a median factor of 10, and by up to 10⁵. The other 14 were off by a median factor of about 6,000, and by up to 10¹⁰ or more, nearly all too low, as were all 7 at attractive centres.", "barriers": "Missed. The cross-sections' own had a value for only 11, which missed by 0.02 eV on average, or as much as their size. Of the 16 classical barriers on the curves, 8 were under 0.1 eV, and the rest were 0.12 to 2.3 eV. So a high barrier or a small cross-section here doesn't show that the real capture is slow."}, "known_error": "A random sample, of 69 levels of 25 defects, was repeated in HSE06 in a cell about twice as large, at one k-point. In gaps over 2 eV the levels moved by 0.3% of the gap on average, the relaxation energies by 1.5% of their mean and the barriers by 5% of theirs. In narrower gaps those were 1.3%, 7% and 27%, the last mostly in a few cases. Cross-sections typically moved under twofold, but at worst by over 10⁵ (in Ge). By the later, fuller set of those repeats, about one in nine distances between the minima, and one in seven Huang–Rhys factors, moved by 10% or more. Searching 26 crossings in all coordinates changed their barriers by about 20% of their mean, and lowered 5 by over 0.1 eV. In a small cell, VASP's HSE06 repeated 172 sums of the two relaxation energies to 0.3% of their mean in the wider gaps, and to 0.5% in the narrower. In one more it ended in another electronic state, and was 55% higher. A barrier that rests on an extended curve is rough. Searching 61 defects again, with three times the random moves, found a lower state at 7 of their 183 stable charges (4%).", "definitions": "Q is the mass-weighted distance along the straight line from the higher charge's minimum (x = 0) to the lower's (x = 1). A charge's relaxation energy is its energy at the other's structure above its own minimum. Its phonon energy is from the cell's curvature along Q about that minimum, and its Huang–Rhys factor counts the phonons in its relaxation. A barrier on the curves is the least classical energy at which the two states meet, with the carrier at its band's edge. Tunnelling or a crossing off the line can make a real activation energy far lower, and a repulsive centre's field adds to it. Marcus's is (released − λ)²/4λ, for the mean relaxation energy λ, where the two are within twofold. A capture is inverted if it releases more than the final charge's relaxation energy. Light's energies are vertical ones, between the level and that band's edge. They're given where they lie in the gap and both charges keep the carrier on the defect, and don't show that it glows. A width is at half height, for a Gaussian. It takes one vibration along the line for all those in the cell, and so is narrower than they would give wherever soft and stiff ones both take part. A cross-section is for direct capture by many phonons alone, into one final structure, and is the coefficient over √(3kT/m), with the density-of-states mass. It leaves out capture through excited or hydrogen-like states, other vibrations, Auger capture and light, so a real one can be far larger. The carrier is taken to be in its band, though many oxides trap holes by themselves. A host's atom between the sites, with an empty site beside it, has sometimes just swung aside by about 1 Å, with its bonds whole. A small v is a vacancy.", "notes_with_values_in_HSE06_unless_they_name_another_method": ["Some of these results are doubtful; see the notes after them."], "band_gap_eV": {"HSE06": 5.77, "DD-r²SCAN": 6.95, "HISS": 6.62, "r²SCAN": 4.99}, "level_above_valence_band_eV": {"HSE06": 0.77, "DD-r²SCAN": 1.44, "HISS": 1.35, "r²SCAN": 0.24}, "distance_between_the_minima_u½Å": {"HSE06": 2.81, "DD-r²SCAN": 2.86, "HISS": 2.89, "r²SCAN": 2.76}, "longest_move_of_an_atom_Å": {"HSE06": 0.35, "DD-r²SCAN": 0.35, "HISS": 0.36, "r²SCAN": 0.34}, "part_of_each_relaxation_energy_from_ions_beyond_the_cell_eV": 0.21, "states": [{"charge": 1, "net_spin_μB": 1, "structure_in_HSE06": "One H lies between the sites, with 1 Si at 1.46 Å. A 4-fold site of Si is empty, 1.16 Å from the Si and 2.62 Å from the H. A 3-fold site of N is empty, 2.89 Å from the Si and 4.34 Å from the H. The two empty sites are 1.73 Å apart. Those two atoms are 1.46 Å apart.", "relaxation_is_a_rough_one_from_an_extended_curve_in": "HSE06 and r²SCAN", "relaxation_energy_eV": {"HSE06": 1.36, "DD-r²SCAN": 1.49, "HISS": 1.59, "r²SCAN": 1.3}, "phonon_energy_meV": {"HSE06": 34, "DD-r²SCAN": 35, "HISS": 36, "r²SCAN": 33}, "Huang_Rhys_factor": {"HSE06": 35.0, "DD-r²SCAN": 38.0, "HISS": 40.0, "r²SCAN": 34.0}}, {"charge": 0, "net_spin_μB": 0, "structure_in_HSE06": "One H lies between the sites, with 1 Si at 1.46 Å. A 4-fold site of Si is empty, 1.17 Å from the Si and 2.63 Å from the H. A 3-fold site of N is empty, 2.89 Å from the Si and 4.34 Å from the H. The two empty sites are 1.73 Å apart. Those two atoms are 1.46 Å apart.", "relaxation_energy_eV": {"HSE06": 1.72, "DD-r²SCAN": 1.8, "HISS": 1.86, "r²SCAN": 1.64}, "phonon_energy_meV": {"HSE06": 47, "DD-r²SCAN": 47, "HISS": 47, "r²SCAN": 46}, "Huang_Rhys_factor": {"HSE06": 34.0, "DD-r²SCAN": 36.0, "HISS": 36.0, "r²SCAN": 33.0}}], "electron_capture": {"reaction": "v_N–H_i(+1) + e⁻ → v_N–H_i(0)", "centre": "attractive", "energy_released_eV": {"HSE06": 5.0, "DD-r²SCAN": 5.51, "HISS": 5.28, "r²SCAN": 4.75}, "barrier_rests_on_an_extended_curve_in": "HSE06, DD-r²SCAN and HISS", "barrier_on_the_curves_eV": {"DD-r²SCAN": "over 2.5"}, "Marcus's_barrier_eV": {"HSE06": 1.94, "DD-r²SCAN": 2.27, "HISS": 1.83, "r²SCAN": 1.82}, "emitted_light_eV": {"HSE06": 3.28, "DD-r²SCAN": 3.71, "HISS": 3.42, "r²SCAN": 3.11}, "its_width_at_0_K_eV": {"HSE06": 0.67, "DD-r²SCAN": 0.68, "HISS": 0.69, "r²SCAN": 0.66}, "doubts_on_the_cross_section": "An attractive centre often captures much faster through its hydrogen-like states.", "direct_multiphonon_cross_section_at_300_K_cm²": {"HSE06": "under 1e-24", "DD-r²SCAN": "under 1e-24", "HISS": "under 1e-24", "r²SCAN": "under 1e-24"}, "in_HSE06": {"coupling_eV_per_u½Å": 0.027, "coupling_taken_at": "v_N–H_i(+1)", "Sommerfeld_factor_at_300_K": 14.0}}, "hole_capture": {"reaction": "v_N–H_i(0) + h⁺ → v_N–H_i(+1)", "centre": "neutral", "energy_released_eV": {"HSE06": 0.77, "DD-r²SCAN": 1.44, "HISS": 1.35, "r²SCAN": 0.24}, "barrier_rests_on_an_extended_curve_in": "HSE06 and r²SCAN", "barrier_on_the_curves_eV": {"HSE06": 0.08, "DD-r²SCAN": 0.0, "HISS": 0.01}, "Marcus's_barrier_eV": {"HSE06": 0.1, "DD-r²SCAN": 0.01, "HISS": 0.02, "r²SCAN": 0.26}, "absorbed_light_that_frees_the_carrier_eV": {"HSE06": 2.49, "DD-r²SCAN": 3.24, "HISS": 3.21, "r²SCAN": 1.88}, "direct_multiphonon_cross_section_at_300_K_cm²": {"HSE06": 5.7e-17, "DD-r²SCAN": 9e-16, "HISS": 5.8e-16, "r²SCAN": 7.6e-20}, "its_range_among_the_hybrids_in_decades": 1.2, "in_HSE06": {"coupling_eV_per_u½Å": 0.0073, "coupling_taken_at": "v_N–H_i(+1)", "Sommerfeld_factor_at_300_K": 1.0, "coefficient_at_300_K_cm³_per_s": 6.6e-10, "cross_section_cm²": {"150 K": 4.5e-17, "450 K": 7.1e-17}, "its_activation_energy_near_300_K_eV": 0.01}}, "agreement_between_methods": {"the_level_lies": {"in the gap's lower half": "HSE06, DD-r²SCAN, HISS and r²SCAN"}, "the_lower_barrier_on_the_curves_is": {"the hole's": "HSE06, DD-r²SCAN, HISS and r²SCAN"}, "the_electron's_capture_is": {"inverted": "HSE06, DD-r²SCAN, HISS and r²SCAN"}, "the_hole's_capture_is": {"not inverted": "HSE06, DD-r²SCAN, HISS and r²SCAN"}, "range_of_λ_among_the_hybrids_as_percent_of_its_mean": 11}, "atoms_in_HSE06": {"orbital_that_takes_the_carrier": "By Löwdin's projections at x = 0.5 and one k-point, which can make like atoms differ, it has 28% on Si3 (mostly p), 27% on Si2 (mostly p) and 10% on N5 (mostly p), and 6% on the half of the atoms that is furthest from the defect.", "bonds_and_near_distances_that_change_most_Å_from_+1_to_0": ["Si2–Si3 3.231 → 2.608", "Si1–Si2 4.227 → 4.010", "Si1–Si3 4.116 → 3.916", "Si2–N4 1.701 → 1.792", "Si3–N7 1.700 → 1.766", "Si3–N6 1.700 → 1.766", "Si2–N9 1.700 → 1.761", "Si2–N8 1.700 → 1.761", "Si3–N5 1.698 → 1.755"], "shortest_distances_between_a_vacancy's_neighbours_Å": ["Si–Si 3.23 → 2.61 (3.00 in the perfect crystal)", "Si–Si 4.12 → 3.92 (3.00 in the perfect crystal)", "Si–Si 4.23 → 4.01 (3.00 in the perfect crystal)"], "columns": "atom | place at x = 0, in Å from the defect's middle | move to x = 1, in Å | moments at x = 0 and 1, in μB | Bader charges likewise", "nearest_atoms": ["Si1 | -0.08 -0.65 0.00 | 0.00 -0.01 0.00 | 0.01 0.00 | 3.09 3.09", "H1 | 0.06 -2.10 0.00 | -0.01 -0.01 0.00 | 0.00 0.00 | -0.72 -0.72", "N1 | 1.57 -0.13 0.00 | -0.01 -0.01 0.00 | 0.01 0.00 | -2.39 -2.40", "N2 | -0.89 -0.14 -1.45 | 0.01 -0.01 -0.01 | 0.00 0.00 | -2.39 -2.39", "N3 | -0.89 -0.14 1.45 | 0.01 -0.01 0.01 | 0.00 0.00 | -2.39 -2.39", "Si2 | -1.37 3.38 0.00 | 0.32 -0.14 0.00 | 0.28 0.00 | 2.72 2.36", "Si3 | 1.84 3.00 0.00 | -0.30 -0.08 0.00 | 0.28 0.00 | 2.72 2.38", "N4 | -2.64 2.24 0.00 | 0.10 -0.01 0.00 | 0.04 0.00 | -2.37 -2.36", "N5 | 1.53 4.67 0.00 | 0.01 0.00 0.00 | 0.08 0.00 | -2.38 -2.39", "N6 | 2.55 2.47 1.45 | -0.09 -0.03 -0.03 | 0.03 0.00 | -2.38 -2.38", "N7 | 2.55 2.47 -1.45 | -0.09 -0.03 0.03 | 0.03 0.00 | -2.38 -2.38", "N8 | -1.30 4.24 -1.46 | 0.06 -0.03 0.01 | 0.04 0.00 | -2.38 -2.38", "N9 | -1.30 4.24 1.46 | 0.06 -0.03 -0.01 | 0.04 0.00 | -2.38 -2.38"]}, "curves_in_HSE06": {"columns": "x | Q in u½Å | the cell's energy in eV above its own minimum, of v_N–H_i(+1) | of v_N–H_i(0). Brackets mark a point that the curve leaves out, as one charge's electrons are changing their state there or before it, and a dash one that wasn't obtained.", "points": ["-1.66 | -4.67 | 2.554 | (7.064)", "-1.19 | -3.34 | 1.382 | 5.529", "-0.76 | -2.13 | 0.585 | 3.929", "-0.35 | -0.99 | 0.132 | 2.552", "0.00 | 0.00 | 0.000 | 1.518", "0.25 | 0.70 | 0.070 | 0.911", "0.50 | 1.40 | 0.282 | 0.435", "0.75 | 2.11 | 0.633 | 0.117", "1.00 | 2.81 | (0.973) | 0.000", "1.28 | 3.59 | (1.143) | 0.177", "1.50 | 4.22 | (1.594) | 0.636", "1.92 | 5.40 | (3.598) | 2.657"]}, "host_crystal": {"primitive_cell_Å": ["0.0000 0.0000 -2.9061", "3.8027 -6.5865 0.0000", "-7.6055 0.0000 0.0000"], "supercell_matrix": [[0, 2, 1], [0, 1, -1], [-4, -1, 0]], "nearest_image_Å": 13.2, "means_over_directions_in_r²SCAN": {"optical_permittivity": 4.02, "static_permittivity": 7.75, "mean_longitudinal_optical_phonon_meV": 130}, "masses_of_one_band_and_valley_in_HSE06": {"electron": {"density_of_states": 0.71, "harmonic_mean": 0.47}, "hole": {"density_of_states": 1.0, "harmonic_mean": 0.96}}}, "notes_on_the_results": {"notes_with_values_in_HSE06_unless_they_name_another_method": ["This v_N–H_i(+1) lies 0.25 eV above the lowest that was found at that charge, and so is metastable. The level between the two charges' lowest states is at 1.02 eV from the valence band's edge.", "v_N–H_i(+1) is never the lowest charge (a negative U), by at least 0.63 eV: +2 and 0 are equal at 1.65 eV from the valence band's edge."]}, "run_times": ["HSE06 relaxation and search for lower electronic states in our DFT code, 4 runs (168 atoms): 16 to 22 s each on one H100.", "HSE06 in our DFT code: both charges' relaxations, the points of both curves, and the searches for lower electronic states (168 atoms): 131 s on one H100.", "HSE06 relaxation of the perfect supercell, and band edges in the primitive cell, in our DFT code (168 atoms): 27 s on one H200.", "HSE06 electron–phonon couplings with the band edges in our DFT code (168 atoms): 68 s on one H100.", "DD-r²SCAN in our DFT code: both charges' relaxations, the points of both curves, and the searches for lower electronic states (168 atoms): 235 s on one H100.", "DD-r²SCAN relaxation of the perfect supercell, and band edges in the primitive cell, in our DFT code (168 atoms): 17 s on one H200.", "HISS in our DFT code: both charges' relaxations, the points of both curves, and the searches for lower electronic states (168 atoms): 209 s on one H100.", "HISS relaxation of the perfect supercell, and band edges in the primitive cell, in our DFT code (168 atoms): 37 s on one H200.", "r²SCAN in our DFT code: both charges' relaxations, the points of both curves, and the searches for lower electronic states (168 atoms): 627 s on 32 vCPUs (AMD EPYC 9755).", "r²SCAN relaxation of the perfect supercell, and band edges in the primitive cell, in our DFT code (168 atoms): 12 s on 32 vCPUs (AMD EPYC)."]}